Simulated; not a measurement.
{"title": "Ligand exchange on a hydrogen-ended face, on 4H-SiC(0001), with one H on each top Si atom: AlMe₃ monomer binds at Si–H and loses Me as CH₄", "sort": "ligand exchange on a hydrogen-ended face", "process": "Steps of this sort occur in a precursor's half-cycle of atomic layer deposition. These molecules and this surface are one of many combinations that were calculated for comparison, and need not be a working process.", "equation": "Si–H* + AlMe₃ → Si–AlMe₂* + CH₄", "notation": "A star marks what is bound to the surface. Me is methyl. AlMe₃ arrives as a monomer. Such compounds can form dimers or chains, and the energies leave out what it takes to part those.", "surface": "4H-SiC(0001), with one H on each top Si atom", "molecules": ["AlMe₃, trimethylaluminium (TMA)", "CH₄, methane"], "series": [{"series": "on several surfaces: AlMe₃ monomer binds at X–H and loses Me as CH₄", "what_changes": "the surface", "here": "4H-SiC(0001), with one H on each top Si atom"}, {"series": "on 4H-SiC(0001), with one H on each top Si atom: MMe₃ binds at Si–H and loses Me as CH₄", "what_changes": "the central atom M", "here": "Al (monomer)"}], "method": {"slab": "The slab was cut from the bulk crystal, with 4 bilayers and an H-capped back. The lowest bilayer and its H are held. The cell has r²SCAN+rVV10's own lattice constants. It ends on a hexagonally stacked bilayer, which is one of this polytype's two sorts of terrace. For this record DFT relaxed all but the 36 held atoms of the slab's 120 (Si₄₈C₄₈H₂₄), in a periodic cell of 10.65 by 10.65 Å at 120° (0.98 nm²) that is 27.5 Å high. Any DFT that went into making the slab beforehand, as for its lattice constants, was done in our DFT code, another plane-wave PAW code.", "dft": "Plane-wave PAW DFT in VASP 6.6.1, with a cutoff of 500 eV, the Γ point alone, Gaussian smearing of 0.01 eV and a dipole correction. Each gas is one molecule in a box, at the same cutoff. The PAW datasets are VASP's Al, C_GW_new, H_GW and Si, whose projectors are applied in real space on slabs. Structures were converged on r²SCAN+rVV10's own forces, to 0.03 eV/Å unless a doubt says otherwise, by our optimiser, in which a learned potential only chooses the next point. Each energy is then a single point from a fresh start, with its total moment held at a whole number. Where a closed shell on a slab had orbitals that polarise easily, or a narrow gap, a start with opposed moments was tried too, and a triplet if that won, if the gap was narrow or, in r²SCAN+rVV10, if one atom had filled and empty levels close together. A molecule with a small gap was tried at other total moments. Other methods began from r²SCAN+rVV10's moments, and on a slab kept an open shell's total. The lowest state is given, and that search can miss a lower one. The values in HSE06-D3(BJ), rev-vdW-DF2 and RPBE are such single points on r²SCAN+rVV10's structures, and not those methods' own minima or saddles. RPBE has no dispersion term, so can put a state that dispersion binds, as it does a large adsorbed molecule, far too high. Short launches in RPBE start each run, seed its spins, and print the charges of r²SCAN+rVV10's orbitals, which they then hold still. Their energies and forces, of which VASP can warn, aren't used.", "search": "Paths were searched with the potential PET-MAD (PET-MAD-S 1.6, learned from r²SCAN without spin), with D3(BJ) added. From 2 choices of reacting atoms it relaxed 199 poses with the bonds half made, tried to climb from 11 of them to saddles, and drove the bonds from 20 other starts, and found 20 paths, repeats included. A second learned potential made 122 further searches for saddles and relaxed 200 poses of the adsorbed gas. 2 of the lowest paths were then tried in DFT. The record gives one that runs downhill from the gas if there is one, and otherwise the lowest, preferring those without side reactions. Each saddle has a negative curvature in DFT, and was followed down on both sides. A lower path, or another reaction altogether, may exist. Any barrier between the gas and the path's start wasn't searched for in DFT.", "clusters": "A value “on a cluster” is the slab's in HSE06-D3(BJ), plus the named method's less HSE06-D3(BJ)'s on C6H19AlSi, which is cut from each structure around the reacting atoms, with H on its 9 cut bonds. A gas is its own cluster. Those runs are PySCF's, all-electron and scalar-relativistic (X2C), with density fitting and no counterpoise correction. The functionals are in x2c-TZVPPall with added diffuse functions, and the VV10 and rVV10 terms are evaluated on densities that were converged without them. CCSD(T) is on restricted Hartree–Fock orbitals in x2c-TZVPPall, with a frozen core, and without the empty natural orbitals that MP2 and HSE06 hardly fill. MP2 adds those orbitals and the step to x2c-QZVPPall with diffuse functions, without extrapolating. Whatever the cluster leaves out, such as most of a molecule's binding by dispersion, stays the hybrid's. As a test of the cut, the change from r²SCAN+rVV10 to HSE06-D3(BJ) in the barrier differs by 0.01 eV between cluster and slab, or 1% of that value. In six other cases, ωB97M-V's values on a cluster lay a mean 0.07 eV (6%) from its values on the whole slab in our DFT code, mostly binding more, and 0.19 eV (25%) for one adsorption.", "zero_point_terms": "They are harmonic, from the vibrations of 18 atoms at and around the reacting bonds, with all the others held. Each is for r²SCAN+rVV10's own states, and needn't suit a method whose value is between others. DFT's are from central differences of 0.03 Å, which soften the turning of an X–H, so that a free H₂'s or HF's reads up to about 200i cm⁻¹. "}, "known_errors": ["This sort of step hasn't been checked against measurements. Where 17 of our saddles' energies from the gas were set against experiments, mostly for small molecules on silicon and metals, r²SCAN+rVV10 was off by 0.38 eV on average (70% of their mean size), and too low in 16. On the same structures the error was 0.30 eV (55%) in rev-vdW-DF2, 0.28 eV (51%) in RPBE. These checks, and any counts of repeated searches, are from calculations in our DFT code, another code. On our DFT code's structures for 81 cases, VASP's barriers and energies differed from that code's by a mean 0.016 eV in r²SCAN+rVV10 (1.4% of their mean size), by 0.009 eV or less in HSE06-D3(BJ) and RPBE (under 1%), and by 0.031 eV in rev-vdW-DF2 (3%). In the 38 quickest of 64 cases that were repeated whole, r²SCAN+rVV10's values differed by a median 0.013 eV (1%). But three of those searches ended with another path or site, and had values up to fourfold, or 1.5 eV, apart.", "In 97 random steps of this kind, searched with one potential, a second search with twice the tries found a path more than 0.1 eV lower, or one with no barrier, in 16, where barriers averaged 0.9 eV. Three slower ones hadn't ended, and neither search can find a mechanism that wasn't among its routes.", "In our DFT code, a finer k-mesh moved barriers and reaction energies by under 0.01 eV on average (under 1%), and by 0.17 eV at most.", "Energies are electronic ones, extrapolated to no smearing, with no zero-point, thermal or entropy terms and no spin–orbit coupling. They hold for this slab and coverage, and the slab's size wasn't varied for this case."], "reacting_bonds": {"site_and_mechanism": "at a SiH bonded to three C, with that group's own hydrogen", "bonds_to_form": ["H119–C126", "Al121–Si95"], "bonds_to_break": ["Si95–H119", "Al121–C126"]}, "outcome": "One saddle was found on the path.", "values": [{"quantity": "barrier", "definition": "The energy of the saddle less that of the path's start.", "eV": {"r²SCAN+rVV10": 1.56, "CCSD(T) on a cluster": 1.86, "HSE06-D3(BJ)": 1.6, "rev-vdW-DF2": 1.51, "RPBE": 1.81, "ωB97M-V on a cluster": 1.92}, "agreement": "The slab's 3 methods with dispersion span 0.09 eV, or 6% of r²SCAN+rVV10's value.", "zero_point_term_to_add_eV": {"r²SCAN+rVV10": 0.0}}, {"quantity": "saddle's energy from the gas", "definition": "The energy of the saddle less that of the reactants apart. It's negative where the saddle lies below the gas's level.", "eV": {"r²SCAN+rVV10": 1.17, "CCSD(T) on a cluster": 1.38, "HSE06-D3(BJ)": 1.07, "rev-vdW-DF2": 1.12, "RPBE": 2.04, "ωB97M-V on a cluster": 1.42}, "agreement": "The slab's 3 methods with dispersion agree on the sign, and span 0.10 eV, or 9% of r²SCAN+rVV10's value. RPBE, without dispersion, has the same sign as r²SCAN+rVV10.", "zero_point_term_to_add_eV": {"r²SCAN+rVV10": 0.04}}, {"quantity": "reverse barrier", "definition": "The energy of the saddle less that of the path's end.", "eV": {"r²SCAN+rVV10": 1.6, "CCSD(T) on a cluster": 1.94, "HSE06-D3(BJ)": 1.73, "rev-vdW-DF2": 1.6, "RPBE": 1.83, "ωB97M-V on a cluster": 1.88}, "agreement": "The slab's 3 methods with dispersion span 0.13 eV, or 8% of r²SCAN+rVV10's value.", "zero_point_term_to_add_eV": {"r²SCAN+rVV10": -0.09}}, {"quantity": "largest rise", "definition": "Each method's own largest rise from one state to a later one, between the reactants and the products, among the states that it calculated. In r²SCAN+rVV10 it's from the path's start to the saddle.", "eV": {"r²SCAN+rVV10": 1.56, "CCSD(T) on a cluster": 1.86, "HSE06-D3(BJ)": 1.6, "rev-vdW-DF2": 1.51, "RPBE": 2.04, "ωB97M-V on a cluster": 1.92}, "agreement": "The slab's 3 methods with dispersion span 0.09 eV, or 6% of r²SCAN+rVV10's value.", "zero_point_term_to_add_eV": {"r²SCAN+rVV10": 0.0}}, {"quantity": "adsorption energy", "definition": "The energy of the path's start less that of the reactants apart. It's negative where the gas binds, before it reacts. Only places near the reacting sites were searched.", "eV": {"r²SCAN+rVV10": -0.39, "CCSD(T) on a cluster": -0.48, "HSE06-D3(BJ)": -0.53, "rev-vdW-DF2": -0.39, "RPBE": 0.23, "ωB97M-V on a cluster": -0.5}, "agreement": "The slab's 3 methods with dispersion agree on the sign, and span 0.14 eV, or 36% of r²SCAN+rVV10's value. RPBE, without dispersion, has the opposite sign to r²SCAN+rVV10.", "zero_point_term_to_add_eV": {"r²SCAN+rVV10": 0.04}}, {"quantity": "reaction energy", "definition": "The energy of the products apart less that of the reactants apart. It's negative where the step releases energy. The surface after was relaxed from this path's end, and may not be in its lowest form.", "eV": {"r²SCAN+rVV10": -0.28, "CCSD(T) on a cluster": -0.4, "HSE06-D3(BJ)": -0.5, "rev-vdW-DF2": -0.34, "RPBE": 0.11, "ωB97M-V on a cluster": -0.3}, "agreement": "The slab's 3 methods with dispersion agree on the sign, and span 0.22 eV, or 79% of r²SCAN+rVV10's value. RPBE, without dispersion, has the opposite sign to r²SCAN+rVV10.", "zero_point_term_to_add_eV": {"r²SCAN+rVV10": 0.08}}, {"quantity": "reaction energy before anything leaves", "definition": "The energy of the path's end less that of the reactants apart.", "eV": {"r²SCAN+rVV10": -0.43, "CCSD(T) on a cluster": -0.56, "HSE06-D3(BJ)": -0.67, "rev-vdW-DF2": -0.48, "RPBE": 0.21, "ωB97M-V on a cluster": -0.47}, "agreement": "The slab's 3 methods with dispersion agree on the sign, and span 0.24 eV, or 56% of r²SCAN+rVV10's value. RPBE, without dispersion, has the opposite sign to r²SCAN+rVV10.", "zero_point_term_to_add_eV": {"r²SCAN+rVV10": 0.12}}, {"quantity": "desorption energy of what leaves", "definition": "The energy of the products apart less that of the path's end. It includes the surface's relaxation afterwards, and no barrier to it was searched for.", "eV": {"r²SCAN+rVV10": 0.15, "CCSD(T) on a cluster": 0.16, "HSE06-D3(BJ)": 0.17, "rev-vdW-DF2": 0.13, "RPBE": -0.11, "ωB97M-V on a cluster": 0.16}, "agreement": "The slab's 3 methods with dispersion agree on the sign, and span 0.04 eV, or 27% of r²SCAN+rVV10's value. RPBE, without dispersion, has the opposite sign to r²SCAN+rVV10.", "zero_point_term_to_add_eV": {"r²SCAN+rVV10": -0.05}}], "rate_constants": {"about": "log₁₀ of rates in s⁻¹ over one saddle at one site, by harmonic transition-state theory. Each takes its method's energies, and r²SCAN+rVV10's quantum vibrations of the atoms that the zero-point terms cover, with those under 50 cm⁻¹ raised to that. The spread is that of the methods with dispersion. It isn't the whole error, since tunnelling, other paths, anharmonic motion and the other atoms' entropy are left out. None is given where a barrier is too low for the theory, or from a molecule that the method binds by under 3kT. They haven't been checked against measurements, and aren't rates of growth or etching.", "tables": [{"of": "From the gas over the saddle. It's for a free site and an ideal gas at 1 Torr, and holds while adsorbed molecules mostly desorb again. None is given where they would mostly fill the site.", "rates": [{"celsius": 100, "log10_per_second": {"r²SCAN+rVV10": -17.1, "CCSD(T) on a cluster": -19.8, "HSE06-D3(BJ)": -15.6, "rev-vdW-DF2": -16.4, "RPBE": -28.8, "ωB97M-V on a cluster": -20.3}, "spread_in_decades": 4.7}, {"celsius": 200, "log10_per_second": {"r²SCAN+rVV10": -13.6, "CCSD(T) on a cluster": -15.8, "HSE06-D3(BJ)": -12.4, "rev-vdW-DF2": -13.0, "RPBE": -22.8, "ωB97M-V on a cluster": -16.2}, "spread_in_decades": 3.8}, {"celsius": 300, "log10_per_second": {"r²SCAN+rVV10": -11.3, "CCSD(T) on a cluster": -13.1, "HSE06-D3(BJ)": -10.3, "rev-vdW-DF2": -10.8, "RPBE": -18.9, "ωB97M-V on a cluster": -13.4}, "spread_in_decades": 3.1}, {"celsius": 400, "log10_per_second": {"r²SCAN+rVV10": -9.6, "CCSD(T) on a cluster": -11.2, "HSE06-D3(BJ)": -8.8, "rev-vdW-DF2": -9.2, "RPBE": -16.1, "ωB97M-V on a cluster": -11.4}, "spread_in_decades": 2.6}]}, {"of": "From the path's start over the saddle. The molecule can desorb instead, so this doesn't rank gases by how readily they react.", "rates": [{"celsius": 100, "log10_per_second": {"r²SCAN+rVV10": -9.4, "CCSD(T) on a cluster": -13.5, "HSE06-D3(BJ)": -10.0, "rev-vdW-DF2": -8.7, "RPBE": null, "ωB97M-V on a cluster": -14.2}, "spread_in_decades": 5.5}, {"celsius": 200, "log10_per_second": {"r²SCAN+rVV10": -5.0, "CCSD(T) on a cluster": -8.2, "HSE06-D3(BJ)": -5.4, "rev-vdW-DF2": -4.4, "RPBE": null, "ωB97M-V on a cluster": -8.8}, "spread_in_decades": 4.4}, {"celsius": 300, "log10_per_second": {"r²SCAN+rVV10": -2.1, "CCSD(T) on a cluster": -4.8, "HSE06-D3(BJ)": -2.5, "rev-vdW-DF2": -1.6, "RPBE": null, "ωB97M-V on a cluster": -5.2}, "spread_in_decades": 3.6}, {"celsius": 400, "log10_per_second": {"r²SCAN+rVV10": -0.1, "CCSD(T) on a cluster": -2.3, "HSE06-D3(BJ)": -0.4, "rev-vdW-DF2": 0.3, "RPBE": null, "ωB97M-V on a cluster": -2.8}, "spread_in_decades": 3.1}]}, {"of": "Backwards from the path's end over the saddle. The molecule can desorb instead, so this doesn't rank gases by how readily they react.", "rates": [{"celsius": 100, "log10_per_second": {"r²SCAN+rVV10": -9.5, "CCSD(T) on a cluster": -14.0, "HSE06-D3(BJ)": -11.2, "rev-vdW-DF2": null, "RPBE": null, "ωB97M-V on a cluster": -13.3}}]}]}, "notes": ["A separate search over sites and conformers found no product of this equation alone that lies more than 0.05 eV below this path's.", "HSE06-D3(BJ)'s exact exchange is on VASP's coarser grid (PRECFOCK = Fast). "], "states": {"about": "All of these are r²SCAN+rVV10's, unless a key names another method. An atom's number is its place in the cell, and a bonded neighbour is any atom within about 1.3 times the sum of the covalent radii, which at a saddle can be a mere contact. Energies count from the surface before the step, with any arriving gas far away. An imaginary wavenumber is from DFT's curvature along a direction that the optimiser's model gave, so its size is roughly a lower limit. Stiff vibrations are the harmonic ones above 1300 cm⁻¹, of the atoms around the reacting bonds alone. A slab's gap and edges are those of the whole thin slab at its k-points, surface states and underside included, so they aren't the material's own. Where a molecule has no bound empty level, its LUMO is a state of its box. The dipole is the whole cell's, and is positive where its positive end is on top. Bader's charges are from VASP's smooth valence density, in basins that critic2 found, and in tests lay up to 0.23 e from those of our DFT code (about 6% of Si's, and 10% of H's). ", "in_order": [{"state": "the surface before the step", "is": "a minimum", "lengths_Å": {"Si95–H119": 1.49}, "stiff_vibrations_per_cm": [2177], "bonded_neighbours_Å": {"Si95": "H119 1.49, C80 1.88, C83 1.88, C79 1.88", "H119": "Si95 1.49"}, "bader_charges_e": {"Si95": 2.73, "H119": -0.65}, "gap_eV": {"r²SCAN+rVV10": 2.84, "HSE06-D3(BJ)": 3.44}, "band_edges_from_the_vacuum_eV": {"r²SCAN+rVV10": {"highest_filled": -6.13, "lowest_empty": -3.29}, "HSE06-D3(BJ)": {"highest_filled": -6.51, "lowest_empty": -3.07}}, "dipole_e_Å": -1.04}, {"state": "the arriving gas", "is": "a molecule of AlC₃H₉", "lengths_Å": {"Al121–C126": 1.95}, "bonded_neighbours_Å": {"Al121": "C126 1.95, C122 1.95, C130 1.95", "C126": "H127 1.09, H128 1.10, H129 1.10, Al121 1.95"}, "bader_charges_e": {"Al121": 2.25, "C126": -0.66}, "homo_lumo_gap_eV": {"r²SCAN+rVV10": 5.73, "HSE06-D3(BJ)": 6.39}}, {"state": "the path's start", "is": "a minimum", "energy_eV": -0.39, "lengths_Å": {"H119–C126": 3.18, "Al121–Si95": 3.87, "Si95–H119": 1.51, "Al121–C126": 1.96}, "bonded_neighbours_Å": {"Si95": "H119 1.51, C80 1.87, C83 1.87, C79 1.87", "H119": "Si95 1.51", "Al121": "C126 1.96, C130 1.96, C122 1.96", "C126": "H128 1.09, H129 1.09, H127 1.10, Al121 1.96"}, "bader_charges_e": {"Si95": 2.73, "H119": -0.68, "Al121": 2.25, "C126": -0.7, "sum over the atoms from the gas": -0.01}, "gap_eV": {"r²SCAN+rVV10": 2.83, "HSE06-D3(BJ)": 3.43}, "dipole_e_Å": -1.15}, {"state": "the saddle", "is": "a saddle", "energy_eV": 1.17, "lengths_Å": {"H119–C126": 1.57, "Al121–Si95": 2.95, "Si95–H119": 1.97, "Al121–C126": 2.09}, "angles_deg": {"Si95–H119–C126": 174, "Al121–C126–H119": 53, "H119–Si95–Al121": 34, "C126–Al121–Si95": 87}, "imaginary_wavenumber_per_cm": 1228, "bonded_neighbours_Å": {"Si95": "C83 1.91, C80 1.91, C79 1.92, Al121 2.95", "H119": "Al121 1.70", "Al121": "H119 1.70, C122 1.95, C130 1.95, C126 2.09, Si95 2.95", "C126": "H129 1.09, H128 1.09, H127 1.10, Al121 2.09"}, "bader_charges_e": {"Si95": 1.94, "H119": -0.23, "Al121": 2.23, "C126": -0.57}, "gap_eV": {"r²SCAN+rVV10": 2.69, "HSE06-D3(BJ)": 3.22}, "dipole_e_Å": -0.89}, {"state": "the path's end", "is": "a minimum", "energy_eV": -0.43, "lengths_Å": {"H119–C126": 1.09, "Al121–Si95": 2.54, "Si95–H119": 4.57, "Al121–C126": 3.57}, "bonded_neighbours_Å": {"Si95": "C83 1.91, C79 1.91, C80 1.91, Al121 2.54", "H119": "C126 1.09", "Al121": "C122 1.95, C130 1.96, Si95 2.54", "C126": "H129 1.09, H127 1.09, H128 1.09, H119 1.09"}, "bader_charges_e": {"Si95": 1.44, "H119": -0.03, "Al121": 2.11, "C126": -0.04}, "gap_eV": {"r²SCAN+rVV10": 2.84, "HSE06-D3(BJ)": 3.44}, "dipole_e_Å": -0.9}, {"state": "the surface after the step", "is": "a minimum", "lengths_Å": {"Al121–Si95": 2.53}, "bonded_neighbours_Å": {"Si95": "C83 1.91, C79 1.91, C80 1.91, Al121 2.53", "Al121": "C122 1.95, C130 1.95, Si95 2.53"}, "bader_charges_e": {"Si95": 1.44, "Al121": 2.11}, "gap_eV": {"r²SCAN+rVV10": 2.84, "HSE06-D3(BJ)": 3.44}, "band_edges_from_the_vacuum_eV": {"r²SCAN+rVV10": {"highest_filled": -5.94, "lowest_empty": -3.11}, "HSE06-D3(BJ)": {"highest_filled": -6.34, "lowest_empty": -2.89}}, "dipole_e_Å": -0.94}, {"state": "the leaving gas", "is": "a molecule of CH₄", "lengths_Å": {"H119–C126": 1.09}, "bonded_neighbours_Å": {"H119": "C126 1.09", "C126": "H119 1.09, H128 1.09, H127 1.09, H129 1.09"}, "bader_charges_e": {"H119": 0.0, "C126": 0.06}, "homo_lumo_gap_eV": {"r²SCAN+rVV10": 9.68, "HSE06-D3(BJ)": 10.15}}]}, "structures": {"about": "Positions in Å of the reacting groups and the atoms that hold them, with the vacuum along +z. The slab is periodic in its plane, so two bonded atoms may be printed a cell apart. The minima and saddles are r²SCAN+rVV10's.", "the path's start": "C79 4.44 4.61 14.66; C80 4.44 7.69 14.66; C83 7.10 6.15 14.66; Si95 5.33 6.15 15.25; H119 5.33 6.15 16.76; Al121 5.33 6.16 19.12; C122 7.10 6.97 19.33; H123 7.33 6.98 20.40; H124 7.16 8.00 18.98; H125 7.91 6.40 18.85; C126 5.15 4.21 19.28; H127 5.02 3.99 20.35; H128 6.02 3.65 18.95; H129 4.27 3.80 18.78; C130 3.74 7.28 19.34; H131 3.64 7.50 20.41; H132 3.81 8.26 18.84; H133 2.81 6.81 19.03", "the saddle": "C79 4.44 4.62 14.69; C80 4.44 7.69 14.68; C83 7.10 6.15 14.68; Si95 5.33 6.16 15.39; H119 5.22 5.46 17.23; Al121 5.40 6.79 18.28; C122 7.17 7.19 18.99; H123 7.08 7.04 20.07; H124 7.49 8.22 18.84; H125 7.96 6.53 18.63; C126 5.15 4.75 18.64; H127 5.00 5.04 19.69; H128 6.05 4.14 18.58; H129 4.28 4.15 18.35; C130 3.82 7.70 18.97; H131 4.00 7.80 20.05; H132 3.64 8.71 18.58; H133 2.89 7.13 18.85", "the path's end": "C79 4.44 4.62 14.66; C80 4.44 7.68 14.65; C83 7.10 6.15 14.66; Si95 5.33 6.15 15.37; H119 4.49 3.69 19.12; Al121 5.34 6.30 17.90; C122 6.98 6.43 18.96; H123 6.83 5.92 19.92; H124 7.16 7.49 19.20; H125 7.89 6.05 18.51; C126 5.33 3.13 19.54; H127 5.36 3.29 20.62; H128 6.27 3.48 19.09; H129 5.20 2.07 19.32; C130 3.71 6.53 18.96; H131 3.88 6.18 19.98; H132 3.48 7.60 19.03; H133 2.81 6.05 18.56"}, "run_times": ["search for the step's paths with the learned potential PET-MAD and D3(BJ) (133 atoms): 2,566 s on 16 vCPUs (AMD EPYC).", "first guesses at the step's saddles with the learned potential PET-MAD and D3(BJ) (133 atoms): 329 s on 16 vCPUs (AMD EPYC).", "searches for saddles and their ends with a learned potential, and not DFT, 3 runs (133 atoms): 11 to 86 s each on one shared H100.", "relaxations with a learned potential, and not DFT, 2 runs (128 to 133 atoms): 16 to 17 s each on one shared H100.", "checks of the proposed structures with the learned potential PET-MAD and D3(BJ), 2 runs (133 atoms): 40 to 85 s each on 8 vCPUs (AMD EPYC, Intel Xeon).", "search for the lowest product with the learned potential PET-MAD and D3(BJ) (133 atoms): 262 s on 16 vCPUs (AMD EPYC).", "single points of a molecule or a capped cluster in HSE06-D3(BJ), ωB97M-V, r²SCAN+rVV10, in a triple-zeta basis, in PySCF, 7 runs (5 to 27 atoms): 14 to 202 s each on 8 vCPUs (AMD EPYC, Intel Xeon).", "CCSD(T) of a molecule or a capped cluster in a triple-zeta basis, with MP2 in a quadruple-zeta one, in PySCF, 3 runs (5 to 14 atoms): 9 to 125 s each on 8 vCPUs (AMD EPYC).", "CCSD(T) of a molecule or a capped cluster in a triple-zeta basis, with MP2 in a quadruple-zeta one, in PySCF, 4 runs (22 to 27 atoms): 203 to 610 s each on 16 vCPUs (AMD EPYC)."]}